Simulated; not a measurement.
{"formula": "AgPd2S4", "space_group": "Fd-3m", "property": "band gap", "method": {"name": "HSE06, without phonons or spin–orbit coupling", "program": "dft", "known_error": "In our tests HSE06 closed several narrow gaps, of up to 0.3 eV, and an optical one of 0.75 eV. A zero can also be false where the real crystal has a lower symmetry."}, "notes": ["The calculation keeps the crystal's symmetry, so it could miss a gap that needs orbitals or charges to order, or atoms to pair."], "structure": {"origin_choice": 2, "cell": {"a": 10.252}, "sites": [["Ag", "8a", 0.125, 0.125, 0.125], ["Pd", "16d", 0.5, 0.5, 0.5], ["S", "32e", 0.2647, 0.2647, 0.2647]], "relaxed_in": "r²SCAN", "starting_structure": "a calculated one from the Alexandria database"}, "values": {"band_gap_eV": 0.0}, "ground_state": {"method": "r²SCAN", "program": "dft", "energy_above_hull_meV_per_atom": 67, "band_gap_eV": 0.0, "magnetic_order": "none"}, "run_times": {"this_property": ["HSE06 single point with band energies (14 atoms, 4×4×4 k-mesh, bands at 1 k-point): 21 s on 16 vCPUs (AMD EPYC).", "HSE06 single point (14 atoms, 4×4×4 k-mesh): 30 s on 16 vCPUs (Intel Xeon).", "Together these used 14 vCPU-minutes."]}}